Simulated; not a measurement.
{"formula": "MgZn4Se5", "space_group": "P3m1", "property": "Seebeck coefficient against doping and temperature", "of": {"carriers": "electrons"}, "method": {"name": "Boltzmann equation at a constant relaxation time, on r²SCAN's bands with spin–orbit coupling", "program": "The DFT code and BoltzTraP2 26.3.1", "known_error": "In our only tests with gaps over 1 eV in r²SCAN, on three oxides and TiCoSb, whose gaps reach 2.2 eV, it fell short of all 14 measured coefficients, typically by a third. Our checks add no k-points between the lines that a note describes, so a value can occasionally be off by several times what they show, above all where many bands cross near an edge, as in a supercell."}, "notes": ["Each mass is that of one parabolic band with as many electrons and the same conductivity or Seebeck coefficient.", "The values without an axis are for grains of all orientations side by side.", "While one sign of carrier conducts, the coefficient depends on how the relaxation time changes with energy, and not on its length. The second set of values has scattering in proportion to the density of states, which in doped crystals missed measurements by more, nearly always falling short, and sometimes had the wrong sign.", "The highest power factor is sought among the dopings of 10¹⁷ to 10²¹ per cm³ that give the coefficient the carriers' own sign, and leave the Fermi level within 0.5 eV of the gap.", "Doping only moves the Fermi level in the static crystal's bands, which is crude at 10²¹ per cm³. Phonon drag and polarons are left out, and whether the crystal can be so doped or so heated isn't calculated.", "The remaining notes are on the crystal's structure and ground state.", "The gap in r²SCAN is typically 20 to 30% too narrow, by our tests."], "values": {"net_doping_per_cm3": [1e+18, 1e+19, 1e+20, 1e+21], "seebeck_coefficient_microvolt_per_K": {"300 K": [-247, -86, -25, null], "600 K": [-332, -149, -50, null], "900 K": [-386, -198, -72, null]}, "seebeck_coefficient_with_scattering_by_density_of_states_microvolt_per_K": {"300 K": [-201, -53, -9, null], "600 K": [-282, -105, -17, null], "900 K": [-332, -146, -26, null]}, "seebeck_coefficient_by_axis_microvolt_per_K": {"a": {"300 K": [-249, -91, -24, null], "600 K": [-338, -157, -47, null], "900 K": [-392, -204, -71, null]}, "c": {"300 K": [-243, -75, -31, null], "600 K": [-316, -130, -57, null], "900 K": [-370, -184, null, null]}}, "conductivity_over_relaxation_time_1e18_per_ohm_m_s": {"300 K": [0.19, 1.7, 12, null], "600 K": [0.17, 1.6, 12, null], "900 K": [0.15, 1.5, 11, null]}, "conductivity_over_relaxation_time_by_axis_1e18_per_ohm_m_s": {"a": {"300 K": [0.19, 1.8, 13, null], "600 K": [0.18, 1.7, 13, null], "900 K": [0.17, 1.6, 13, null]}, "c": {"300 K": [0.18, 1.6, 9.1, null], "600 K": [0.15, 1.3, 8.8, null], "900 K": [0.13, 1.1, null, null]}}, "undoped_seebeck_coefficient_microvolt_per_K": {"900 K": -855}, "undoped_seebeck_coefficient_with_scattering_by_density_of_states_microvolt_per_K": {"900 K": -1055}, "undoped_seebeck_coefficient_by_axis_microvolt_per_K": {"a": {"900 K": -778}, "c": {"900 K": -1088}}, "undoped_conductivity_over_relaxation_time_1e18_per_ohm_m_s": {"900 K": 3.1e-05}, "undoped_conductivity_over_relaxation_time_by_axis_1e18_per_ohm_m_s": {"a": {"900 K": 3.5e-05}, "c": {"900 K": 2.3e-05}}, "undoped_carriers_of_each_sign_per_cm3": {"900 K": 180000000000000.0}, "fermi_level_above_the_conduction_band_bottom_eV": {"300 K": [0.0, 0.11, 0.45, null], "600 K": [-0.07, 0.08, 0.44, null], "900 K": [-0.16, 0.05, 0.43, null]}, "conductivity_mass_in_electron_masses": {"300 K": [0.15, 0.17, 0.24, null], "600 K": [0.17, 0.18, 0.24, null], "900 K": [0.18, 0.19, 0.25, null]}, "seebeck_mass_in_electron_masses": {"300 K": [0.14, 0.14, 0.18, null], "600 K": [0.14, 0.14, 0.18, null], "900 K": [0.14, 0.15, 0.18, null]}, "highest_power_factor_over_relaxation_time_1e10_W_per_m_K2_s": {"300 K": 1.5, "600 K": 3.5, "900 K": null}, "doping_at_that_power_factor_per_cm3": {"300 K": 4e+18, "600 K": 1e+19, "900 K": null}, "seebeck_coefficient_at_that_power_factor_microvolt_per_K": {"300 K": -140, "600 K": -152, "900 K": null}, "gap_of_these_bands_eV": 1.87}, "structure": {"cell": {"a": 4.038, "c": 33.209}, "sites": [["Mg", "1a", 0, 0, 0], ["Mg", "1a", 0, 0, 0.2048], ["Zn", "1a", 0, 0, 0.4056], ["Zn", "1a", 0, 0, 0.6024], ["Zn", "1a", 0, 0, 0.7991], ["Zn", "1b", "1/3", "2/3", 0.1023], ["Zn", "1b", "1/3", "2/3", 0.3072], ["Zn", "1b", "1/3", "2/3", 0.504], ["Zn", "1b", "1/3", "2/3", 0.7008], ["Zn", "1b", "1/3", "2/3", 0.8974], ["Se", "1a", 0, 0, 0.1271], ["Se", "1a", 0, 0, 0.3315], ["Se", "1a", 0, 0, 0.5283], ["Se", "1a", 0, 0, 0.7251], ["Se", "1a", 0, 0, 0.9222], ["Se", "1b", "1/3", "2/3", 0.0285], ["Se", "1b", "1/3", "2/3", 0.2334], ["Se", "1b", "1/3", "2/3", 0.4299], ["Se", "1b", "1/3", "2/3", 0.6267], ["Se", "1b", "1/3", "2/3", 0.8234]], "relaxed_in": "r²SCAN", "starting_structure": "a calculated one from the Alexandria database"}, "ground_state": {"method": "r²SCAN", "program": "dft", "energy_above_hull_meV_per_atom": 14, "magnetic_order": "none"}, "notes_on_the_results": {"notes": ["The bands have a gap of 1.87 eV, against a gap of 1.99 eV without spin–orbit coupling.", "The sums count the calculated bands' states within 1.2 eV of the band edges, with BoltzTraP2's limit on the Fermi function's argument (fd._FD_XMAX) set to 60. For the second set, our script finds the mean squared velocity at each energy in bins of 0.005 meV, on up to eight randomly shifted k-meshes.", "BoltzTraP2 interpolated the bands from 206 k-points that symmetry leaves distinct, and misses further points near the edges by about 1 meV. The crystal's lattice planes lie up to 33.2 Å apart, so each k-point near a band edge was put on a line of 16 across the zone, at right angles to those planes. As a check, the sums were repeated with lines of half as many, and with a Fourier series that is smoother from one line to the next, each time with other random shifts. That changes the given tables of Seebeck coefficients and conductivities by 5% or less, with a coefficient's size taken as at least 86 μV/K and at most 500. Any that it changes by over 5%, or doesn't give, is null, as is an axis's coefficient wherever its conductivity is. So is any mass or power factor that rests on one, or itself changes by over 10%, or whose best doping isn't settled.", "The undoped values hang on the gap, and the coefficient above all on the assumption that electrons and holes have the same relaxation time. At 900 K they hold only for a perfect crystal, since a real one's defects can outnumber so few carriers. At 300 and 600 K so few carriers cross the gap that they aren't given.", "A Seebeck coefficient is also null where the Fermi level would lie over 0.5 eV beyond the gap, which wasn't calculated."]}, "run_times": {"this_property": ["r²SCAN+SOC single point with band energies, 3 runs (20 atoms, 36 k-points): from 37 s (bands at 19 k-points) to 56 s (bands at 31 k-points) on 16 vCPUs (AMD EPYC), summing to 2.2 min.", "r²SCAN+SOC single point with band energies, 2 runs (20 atoms, 36 k-points): 4.8 min (bands at 89 k-points) and 9.3 min (bands at 88 k-points) on 16 vCPUs (Intel Xeon).", "BoltzTraP2, band interpolation and Boltzmann transport, 3 runs (20 atoms, 58 bands): from 39 s (110 irreducible k-points) to 3.6 min (206 irreducible k-points) on 4 vCPUs (AMD EPYC), summing to 6.8 min.", "Together these used 4.8 vCPU-hours."]}}